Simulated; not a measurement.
{"formula": "Ba2(TeO2)(TeO3)", "space_group": "Pm", "property": "second-order optical susceptibility", "method": {"name": "r²SCAN perturbation theory to third order, for the electrons at low frequency with the ions held", "program": "The DFT code, with our own scripts for the figures over directions", "known_error": "In our tests on CdTe, ZnGeP₂, GaAs and ZnO, whose gaps in r²SCAN are under 1.5 eV, the largest entries were 1.2, 1.2, 1.35 and 3.2 times those measured with infrared light (ZnO's by Zu et al., arXiv:2304.14532), and a smaller entry was far rougher."}, "notes": ["The response has local fields but no excitons, and keeps r²SCAN's own gap, which is about 0.8 eV on its k-mesh, though a mesh can miss the band edges.", "d is half of χ⁽²⁾, in Voigt's notation with x along a, y along b and z normal to both. Symmetry, and Kleinman's at low frequency, gives the entries that aren't listed, and all change sign in the inverted crystal.", "A powder's d is Kurtz and Perry's root mean square over orientations, which ignores phase matching. The largest d is a size, without its sign.", "Miller's ratio is the powder's d over the cube of the mean linear susceptibility.", "The values leave out spin–orbit coupling."], "values": {"powder_d_pm_per_V": 5.28, "largest_d_with_pump_and_harmonic_polarised_alike_pm_per_V": 11.7, "light_polarised_for_that_d": "at θ = 84° from z and φ = 0° from x", "d_pm_per_V": {"d11": -11.6, "d32": 2.21, "d33": -1.26, "d31": -1.1, "d12": -0.47, "d13": -0.34}, "refractive_indices_for_light_polarised": {"at θ = 8° from z and φ = 180° from x": 1.911, "along b": 1.999, "at θ = 82° from z and φ = 0° from x": 2.025}, "miller_ratio_pm_per_V": 0.213}, "structure": {"cell": {"a": 4.557, "b": 5.973, "c": 7.169, "beta": 107.08}, "sites": [["Ba", "1a", 0, 0, 0], ["Ba", "1b", 0.3273, 0.5, 0.6427], ["Te", "1a", 0.7165, 0, 0.4633], ["Te", "1b", 0.604, 0.5, 0.1764], ["O", "1a", 0.2917, 0, 0.4289], ["O", "2c", 0.4915, 0.2592, 0.9894], ["O", "2c", 0.8311, 0.2358, 0.642]], "relaxed_in": "r²SCAN", "starting_structure": "a calculated one from the Alexandria database"}, "ground_state": {"method": "r²SCAN", "program": "dft", "energy_above_hull_meV_per_atom": 83, "magnetic_order": "none"}, "notes_on_the_results": {"notes": ["The remaining notes are on the crystal's structure and ground state.", "The crystal's relaxation began in space group P1 with 9 atoms in the primitive cell, and ended within 0.03 Å of the higher symmetry of space group Pm.", "At its size, the gap in r²SCAN is typically 20 to 40% too narrow, by our tests, and can be under half the real one."]}, "run_times": {"this_property": ["r²SCAN DFPT Raman tensors and χ⁽²⁾ with their ground state (9 atoms, 80 k-points, 378-point k-mesh for the density and further k-points of its own for the field's response): 12 min on 16 vCPUs (Intel Xeon)."]}}